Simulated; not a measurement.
{"formula": "MgInNpCl6", "space_group": "P-31c", "property": "band gap", "method": {"name": "HSE06, without phonons or spin–orbit coupling", "program": "dft", "known_error": "We have no test on such magnets, and in our tests on four magnetic dioxides of actinides HSE06 missed the measured gap by 0.3 eV on average."}, "notes": ["The least direct gap is taken within one spin.", "HSE06's band edges were sought on its k-mesh, at points where the ground state's bands lie at or near their edges, and where its own levels pointed to a narrower gap. So a place that symmetry doesn't fix is usually taken from those bands, and is only rough.", "Spin–orbit coupling, which is left out, splits a partly filled f shell, and may change this gap markedly.", "Coordinates of k are in the reciprocal axes of the conventional cell.", "The remaining notes are on the crystal's structure and ground state.", "A partly filled 5f shell has several states in r²SCAN, and a calculation can end in one that is up to 0.1 eV per atom above the lowest, with another gap and another ranking of the magnetic orders.", "The ground state's moments on neptunium are the spins alone, without the orbital moments that spin–orbit coupling brings. The real moments on neptunium, and their order, may be quite different, or they may vanish.", "r²SCAN puts the filled 5f levels of neptunium too high and the empty ones too low, so the real gap may be much wider than r²SCAN's, as it was by 1.5 to 2 eV in our tests of three dioxides.", "r²SCAN+rVV10 can choose the wrong magnetic order, or give one to a crystal that really has none."], "caution": "The crystal's structure or ground state is in some doubt; see the notes after the results.", "structure": {"cell": {"a": 6.933, "c": 12.908}, "sites": [["Mg", "2c", "1/3", "2/3", 0.25], ["In", "2b", 0, 0, 0], ["Np", "2d", "2/3", "1/3", 0.25], ["Cl", "12i", 0.0264, 0.3853, 0.1373]], "relaxed_in": "r²SCAN+rVV10", "starting_structure": "a calculated one from the Alexandria database"}, "values": {"band_gap_eV": 3.83, "gap_type": "indirect, but nearly direct", "valence_top_at": "near k = (0.13, 0.13, 0.1)", "conduction_bottom_at": "near k = (0.61, −0.28, 0.42)", "least_direct_gap_eV": 3.85, "least_direct_gap_at": "near k = (0.13, 0.13, 0.02)", "band_gap_with_spin_orbit_eV": null}, "ground_state": {"method": "r²SCAN+rVV10", "program": "dft", "energy_above_hull_meV_per_atom": 89, "band_gap_eV": 1.96, "band_gap_with_spin_orbit_eV": 1.78, "magnetic_order": "ferromagnetic", "kind_of_order_is_decided_in_this_method": false}, "notes_on_the_results": {"notes": ["Both edges belong to the majority spin.", "HSE06 with spin–orbit coupling isn't set up here for magnets. The change that the coupling makes in r²SCAN+rVV10 would leave a gap of 3.65 eV, but what it does to this partly filled shell there needn't hold in HSE06.", "The remaining notes are on the crystal's structure and ground state.", "The magnetic order is undecided, since the lowest states are too close to rank with confidence."]}, "run_times": {"this_property": ["HSE06 single point with band energies (18 atoms, 18 k-points, bands at 5 k-points, spin-polarised): 5.6 min on 16 vCPUs (Intel Xeon).", "HSE06 single point with band energies (18 atoms, 18 k-points, bands at 5 k-points, spin-polarised): 3.4 min on 32 vCPUs (Intel Xeon).", "PBEsol+U single point, 2 runs (18 atoms, 12 k-points, spin-polarised): 30 to 94 s each on 4 vCPUs (Intel Xeon).", "PBEsol+U search for the lowest filling of the orbitals (18 atoms, 12 k-points, spin-polarised, light settings): 89 s on 4 vCPUs (Intel Xeon).", "Together these used 3.5 vCPU-hours."]}}